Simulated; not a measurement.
{"material": "amorphous SiO₂/largely crystalline HfO₂ with an oxide layer of 50% In and 50% Th", "family": "dipole layers between amorphous silica and largely crystalline hafnia", "design": {"dopant": "Th", "codopant": "In", "share": 50}, "added_cations_1e14_per_cm2": {"In": 3.63, "Th": 3.63}, "method": "Learned potentials made this structure. NEP89 quenched the two films, and PET-MAD relaxed them, and then, with every mass set to 25 u, melted the middle of the stack at 5000 K, held it at 3200 K for 4.5 ps, cooled it to 1400 K in 9 ps and then to 100 K, and relaxed it. r²SCAN at 500 eV (PAW, Γ point, dipole correction) then relaxed it for up to 12 steps, towards 0.12 eV/Å. Atoms tagged 0 stayed where the potentials put them, and those tagged 2 moved as one body. The undoped stacks' and crystalline oxides' values were calculated beforehand in the DFT code, with the same PAW files. A threshold shift is the vacuum step of a blank, which is the same stack with a layer of HfO₂, less this stack's.", "check_against_measurements": "This method missed its check: for six elements, differences between mean shifts were 0.32 V off, where 0.25 was allowed and predicting no change gives 0.44. That supports a large change's direction, and not its size. The other quantities are unchecked. No measured shift was compared for In. No measured shift was compared for Th.", "limits": "There is no silicon channel, gate metal or fixed charge, and the layer was put at the interface by hand. The potentials have no explicit long-range electrostatics. PET-MAD's energies favour large dipoles more than r²SCAN's do, so it probably exaggerates differences between layers. The slab's free faces can set its gap. The melt's height is fixed by an assumed volume for each oxide, which the added thickness mostly repeats.", "note": "This is one small glass. Its step scatters from glass to glass by 0.6 to 1.2 V, depending on the layer, so only the mean of many is a prediction. A state's shares are as the DFT code divides it among the atoms, and another division would give other shares.", "zero_of_the_shifts": "The blank only adds HfO₂ to HfO₂, which should shift nothing, yet its vacuum step lies 0.26 ± 0.05 V from that of the stack with no layer, for an unknown cause. So the zero of these shifts is unsure by about that much, and those from the blank were mostly more negative than the measured ones. This layer's mean shift is negative from the blank and positive from the stack with no layer, so the calculation doesn't show which way it moves a threshold.", "threshold_shift_of_all_cells_V": {"mean": -0.2, "standard_error": 0.065, "cells": 126, "mean_from_the_stack_with_no_layer": 0.063}, "r2SCAN": {"vacuum_step_hafnia_less_silica_eV": -1.348, "slab_gap_eV": 3.686, "highest_filled_state_shares": {"O": 0.95, "Si": 0.01, "Hf": 0.03, "In": 0.0, "Th": 0.01}, "lowest_empty_state_shares": {"O": 0.54, "Si": 0.06, "Hf": 0.02, "In": 0.34, "Th": 0.03}, "threshold_shift_V": -0.152, "largest_force_left_eV_per_angstrom": 0.093, "dopants": {"In": {"effective_coordination_number": 4.47, "oxygen_bond_angstrom": 2.108, "share_of_its_oxygens_on_Si": 0.61, "share_of_its_oxygens_on_Hf": 0.44}, "Th": {"effective_coordination_number": 5.45, "oxygen_bond_angstrom": 2.324, "share_of_its_oxygens_on_Si": 0.6, "share_of_its_oxygens_on_Hf": 0.35}}, "Si_O_Si_bridges": 37, "oxygens_on_one_Si": 22, "O_O_bonds": 0}, "structure_from_the_learned_potentials": {"cell_angstrom": [10.5, 10.5, 30.0], "elements": "O Si O O O O Si O O O Si O O O Si O O Si O Si O Si O O O Si O Si Si O Si Si O O O O Si O O O O O Si O O O O O Si Si Si Si O O O O O O O O Si O O Si Si Si O O Si O Si O O Hf O Hf Hf Hf Hf O Hf O Hf Hf O O Hf O Hf O Hf O Hf O O Hf O O O Hf O Hf O O O O O O O O O O Hf O O O O O O O O O O O Hf Hf Hf O Hf O O Hf O O O O Hf O Hf O Hf O O O O O O O In In O O O O O Th In O Th In Th O O O Th O", "tags": "0101000010011010010001010111010000100011110111101101010110111110100100111122112212211212121122221111122122211221212221111222122111121211122221211111111111111111111111", "positions_angstrom": [[2.121, 7.28, 5.487], [6.489, 9.059, 10.142], [10.264, 1.556, 8.222], [5.676, 4.248, 13.602], [2.691, 8.242, 7.977], [8.355, 8.876, 7.042], [4.831, 10.38, 6.371], [0.05, 10.174, 6.261], [8.943, 10.173, 14.832], [6.27, 8.581, 8.61], [0.687, 0.964, 6.999], [3.718, 9.988, 12.81], [0.989, 2.219, 10.369], [10.127, 7.461, 5.858], [2.594, 0.167, 13.806], [0.096, 8.623, 8.274], [5.405, 4.219, 6.637], [4.492, 5.017, 10.132], [1.073, 3.748, 7.827], [0.381, 2.865, 8.981], [3.674, 9.359, 5.792], [9.986, 5.003, 10.964], [3.021, 3.514, 5.964], [7.885, 8.424, 10.576], [0.8, 4.905, 5.503], [5.037, 3.344, 12.387], [2.837, 1.641, 14.494], [5.763, 8.66, 17.175], [0.868, 6.426, 6.071], [5.441, 4.004, 10.932], [1.425, 3.586, 6.252], [3.498, 0.993, 8.594], [4.831, 1.484, 5.897], [4.603, 10.494, 7.963], [6.628, 0.162, 10.56], [6.742, 6.724, 6.88], [9.913, 8.779, 6.812], [4.023, 2.496, 8.196], [3.175, 0.554, 10.092], [1.128, 5.07, 11.464], [8.244, 0.962, 12.64], [9.903, 4.053, 9.643], [6.857, 8.356, 7.124], [2.956, 4.694, 9.589], [4.934, 7.718, 13.644], [9.364, 4.275, 12.253], [3.816, 6.088, 11.263], [1.055, 6.288, 7.69], [2.327, 5.798, 10.63], [9.28, 8.045, 11.32], [1.317, 7.613, 8.58], [8.767, 1.187, 14.206], [0.813, 2.128, 5.849], [10.428, 9.129, 10.984], [2.126, 0.716, 7.741], [5.77, 1.892, 12.409], [1.956, 4.349, 14.659], [6.137, 9.443, 6.128], [9.578, 6.53, 10.687], [1.674, 7.171, 10.08], [4.907, 8.926, 12.621], [10.016, 2.223, 14.16], [3.436, 3.279, 12.389], [5.452, 5.758, 7.25], [6.752, 0.665, 12.105], [3.242, 7.932, 6.459], [4.287, 6.706, 6.644], [5.225, 8.552, 11.064], [4.372, 2.923, 6.653], [5.309, 5.519, 8.857], [1.044, 5.431, 15.528], [8.978, 7.844, 12.883], [6.944, 9.151, 16.179], [7.88, 6.008, 18.027], [2.601, 3.375, 22.492], [4.351, 4.789, 22.978], [4.354, 5.892, 18.384], [9.438, 3.477, 20.276], [4.351, 10.036, 22.991], [6.105, 5.901, 22.697], [6.157, 8.509, 20.379], [9.6, 3.372, 22.496], [0.851, 4.787, 22.978], [2.532, 8.322, 20.212], [10.076, 5.413, 14.889], [2.6, 0.649, 22.695], [9.477, 8.481, 20.409], [4.35, 8.663, 24.463], [0.8, 0.426, 18.816], [7.847, 3.414, 24.45], [4.201, 0.569, 19.145], [6.064, 4.818, 18.768], [9.602, 2.121, 24.079], [2.6, 8.623, 22.508], [4.347, 3.417, 24.448], [0.852, 10.035, 22.991], [4.739, 1.676, 17.49], [7.137, 6.429, 14.67], [0.586, 9.535, 17.036], [2.27, 8.539, 16.571], [10.272, 1.872, 19.638], [7.853, 4.787, 22.981], [0.85, 6.221, 24.508], [7.778, 9.658, 20.946], [4.351, 0.978, 24.508], [6.098, 3.377, 22.494], [6.098, 8.624, 22.508], [0.962, 4.298, 20.66], [7.749, 4.452, 16.624], [0.852, 0.977, 24.509], [0.854, 3.416, 24.448], [9.444, 4.99, 18.896], [2.601, 7.368, 24.087], [4.335, 4.624, 20.902], [7.856, 6.221, 24.511], [9.601, 0.644, 22.7], [6.103, 0.65, 22.697], [4.465, 7.308, 20.023], [2.445, 1.438, 19.745], [3.055, 4.254, 18.668], [0.924, 9.734, 20.756], [9.602, 5.899, 22.693], [9.599, 8.621, 22.506], [4.351, 6.222, 24.507], [6.144, 3.64, 20.408], [7.85, 10.035, 22.993], [6.101, 2.125, 24.078], [2.676, 9.636, 18.65], [2.832, 3.271, 20.419], [8.538, 0.882, 17.246], [7.801, 7.326, 19.833], [2.602, 2.126, 24.077], [5.806, 9.59, 18.571], [2.6, 5.901, 22.692], [4.766, 2.139, 20.265], [4.384, 9.795, 20.811], [9.088, 9.496, 16.891], [7.851, 0.976, 24.513], [9.602, 7.367, 24.087], [0.851, 8.662, 24.463], [6.103, 7.37, 24.088], [2.532, 7.039, 18.363], [7.846, 8.661, 24.464], [9.533, 9.693, 18.907], [0.696, 7.26, 20.179], [1.675, 6.905, 15.635], [4.265, 5.243, 16.419], [6.03, 7.119, 17.685], [5.093, 5.979, 14.7], [0.971, 5.62, 18.848], [8.862, 7.47, 17.188], [6.292, 9.828, 13.039], [7.619, 2.609, 19.422], [1.1, 4.687, 16.979], [4.3, 8.635, 16.548], [2.836, 2.972, 16.481], [7.58, 8.438, 14.215], [2.256, 9.587, 14.911], [8.242, 4.471, 14.289], [1.267, 0.106, 10.704], [7.059, 2.33, 17.218], [1.52, 1.603, 17.304], [1.434, 0.596, 12.72], [7.615, 2.144, 14.925], [1.326, 2.944, 12.898], [7.829, 4.606, 20.984]]}, "structure_after_r2SCAN": {"cell_angstrom": [10.5, 10.5, 30.0], "elements": "O Si O O O O Si O O O Si O O O Si O O Si O Si O Si O O O Si O Si Si O Si Si O O O O Si O O O O O Si O O O O O Si Si Si Si O O O O O O O O Si O O Si Si Si O O Si O Si O O Hf O Hf Hf Hf Hf O Hf O Hf Hf O O Hf O Hf O Hf O Hf O O Hf O O O Hf O Hf O O O O O O O O O O Hf O O O O O O O O O O O Hf Hf Hf O Hf O O Hf O O O O Hf O Hf O Hf O O O O O O O In In O O O O O Th In O Th In Th O O O Th O", "tags": "0101000010011010010001010111010000100011110111101101010110111110100100111122112212211212121122221111122122211221212221111222122111121211122221211111111111111111111111", "positions_angstrom": [[2.121, 7.28, 5.487], [6.524, 9.016, 10.134], [10.264, 1.556, 8.222], [5.701, 4.167, 13.551], [2.691, 8.242, 7.977], [8.355, 8.876, 7.042], [4.831, 10.38, 6.371], [0.05, 10.174, 6.261], [9.086, 10.098, 14.736], [6.27, 8.581, 8.61], [0.687, 0.964, 6.999], [3.819, 10.01, 12.737], [0.996, 2.212, 10.359], [10.127, 7.461, 5.858], [2.67, 0.11, 13.74], [0.096, 8.623, 8.274], [5.405, 4.219, 6.637], [4.499, 4.979, 10.118], [1.073, 3.748, 7.827], [0.381, 2.865, 8.981], [3.674, 9.359, 5.792], [9.992, 4.984, 10.915], [3.021, 3.514, 5.964], [7.896, 8.338, 10.586], [0.8, 4.905, 5.503], [5.098, 3.266, 12.32], [2.914, 1.564, 14.444], [5.913, 8.534, 17.075], [0.868, 6.426, 6.071], [5.48, 3.964, 10.877], [1.425, 3.586, 6.252], [3.498, 0.993, 8.594], [4.831, 1.484, 5.897], [4.603, 10.494, 7.963], [6.704, 0.115, 10.513], [6.742, 6.724, 6.88], [9.913, 8.779, 6.812], [4.023, 2.496, 8.196], [3.179, 0.556, 10.089], [1.132, 5.031, 11.417], [8.352, 0.882, 12.559], [9.887, 4.032, 9.604], [6.857, 8.356, 7.124], [2.965, 4.685, 9.55], [4.944, 7.687, 13.593], [9.332, 4.259, 12.175], [3.823, 6.019, 11.276], [1.055, 6.288, 7.69], [2.341, 5.776, 10.608], [9.324, 7.997, 11.278], [1.317, 7.613, 8.58], [8.876, 1.104, 14.121], [0.813, 2.128, 5.849], [10.432, 9.112, 10.931], [2.126, 0.716, 7.741], [5.893, 1.852, 12.35], [2.115, 4.291, 14.54], [6.137, 9.443, 6.128], [9.629, 6.51, 10.594], [1.71, 7.16, 10.071], [4.965, 8.904, 12.586], [10.092, 2.178, 14.081], [3.505, 3.15, 12.29], [5.452, 5.758, 7.25], [6.845, 0.605, 12.055], [3.242, 7.932, 6.459], [4.287, 6.706, 6.644], [5.257, 8.515, 11.034], [4.372, 2.923, 6.653], [5.309, 5.519, 8.857], [1.167, 5.334, 15.406], [9.083, 7.743, 12.844], [7.088, 9.037, 16.082], [8.028, 5.864, 17.919], [2.778, 3.192, 22.376], [4.528, 4.607, 22.862], [4.502, 5.759, 18.307], [9.598, 3.333, 20.163], [4.528, 9.854, 22.876], [6.282, 5.719, 22.582], [6.326, 8.36, 20.264], [9.777, 3.189, 22.38], [1.028, 4.604, 22.862], [2.678, 8.177, 20.102], [10.203, 5.299, 14.76], [2.778, 0.467, 22.58], [9.64, 8.314, 20.291], [4.527, 8.48, 24.347], [0.955, 0.307, 18.71], [8.024, 3.231, 24.335], [4.347, 0.42, 19.03], [6.214, 4.674, 18.655], [9.779, 1.938, 23.964], [2.777, 8.441, 22.392], [4.524, 3.235, 24.333], [1.029, 9.852, 22.876], [4.863, 1.553, 17.374], [7.17, 6.353, 14.577], [0.751, 9.458, 16.899], [2.419, 8.433, 16.462], [10.422, 1.705, 19.598], [8.03, 4.604, 22.865], [1.028, 6.039, 24.393], [7.951, 9.495, 20.826], [4.528, 0.796, 24.392], [6.275, 3.194, 22.378], [6.276, 8.442, 22.392], [1.131, 4.15, 20.549], [7.886, 4.315, 16.523], [1.029, 0.794, 24.394], [1.031, 3.233, 24.333], [9.601, 4.845, 18.773], [2.778, 7.186, 23.971], [4.502, 4.466, 20.781], [8.034, 6.038, 24.396], [9.778, 0.461, 22.584], [6.28, 0.467, 22.582], [4.624, 7.17, 19.928], [2.61, 1.273, 19.68], [3.186, 4.124, 18.563], [1.095, 9.573, 20.658], [9.779, 5.717, 22.578], [9.776, 8.438, 22.391], [4.528, 6.04, 24.391], [6.311, 3.494, 20.294], [8.027, 9.852, 22.878], [6.278, 1.942, 23.963], [2.825, 9.493, 18.535], [2.996, 3.113, 20.307], [8.678, 0.706, 17.195], [7.955, 7.168, 19.722], [2.779, 1.943, 23.961], [5.966, 9.465, 18.46], [2.777, 5.719, 22.577], [4.94, 1.996, 20.122], [4.562, 9.658, 20.699], [9.263, 9.358, 16.77], [8.028, 0.793, 24.397], [9.78, 7.185, 23.971], [1.028, 8.48, 24.347], [6.28, 7.188, 23.973], [2.692, 6.91, 18.261], [8.023, 8.479, 24.349], [9.735, 9.502, 18.787], [0.857, 7.101, 20.067], [1.804, 6.806, 15.535], [4.395, 5.127, 16.344], [6.176, 6.996, 17.59], [5.116, 5.927, 14.597], [1.128, 5.473, 18.722], [9.0, 7.328, 17.075], [6.377, 9.776, 12.994], [7.788, 2.479, 19.309], [1.226, 4.57, 16.849], [4.451, 8.527, 16.45], [2.995, 2.884, 16.392], [7.664, 8.351, 14.133], [2.392, 9.474, 14.804], [8.299, 4.407, 14.226], [1.279, 0.079, 10.668], [7.199, 2.166, 17.129], [1.668, 1.527, 17.262], [1.478, 0.535, 12.684], [7.701, 2.016, 14.852], [1.394, 2.895, 12.823], [7.994, 4.46, 20.868]]}, "run_times": ["melt and quench of 2 cells with the learned potential PET-MAD, 64 runs (166 atoms): 2,127 to 7,478 s each on 4 vCPUs (AMD EPYC, Intel Xeon).", "r²SCAN relaxation, 128 runs (166 atoms): 109 to 1,569 s each on 16 vCPUs (AMD EPYC, Intel Xeon).", "HSE06 single point, 4 runs (166 atoms): 486 to 1,029 s each on 16 vCPUs (AMD EPYC, Intel Xeon)."]}